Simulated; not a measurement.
{"formula": "AuTe2Cl", "space_group": "Cmcm", "property": "Mössbauer parameters", "of": {"nucleus": "197Au"}, "method": {"name": "r²SCAN+rVV10", "program": "dft", "known_error": "Those of linear gold(I) were 11 to 38% too small, and those of square-planar gold(III) up to 1.9 mm/s off, most of all where the measured one is near zero."}, "notes": ["Spin–orbit coupling is left out, which can move the gradients at and beside Au and Te. In our tests it moved some heavy elements' by next to nothing, and Bi's in Bi₂Se₃ by over half."], "caution": "The crystal's structure or ground state is in some doubt; see the notes after the results.", "values": {"sites": {"Au": {"isomer_shift_mm_per_s": null, "quadrupole_splitting_mm_per_s": 2.26, "Vzz_1e21_V_per_m2": 20.8, "asymmetry": 0.38, "Vzz_axis": "along b (towards a neighbouring Cl)"}}}, "structure": {"cell": {"a": 4.046, "b": 11.982, "c": 8.803}, "sites": [["Au", "4c", 0, 0.088, 0.25], ["Te", "8f", 0, 0.3898, 0.551], ["Cl", "4c", 0, 0.8373, 0.25]], "relaxed_in": "r²SCAN+rVV10", "starting_structure": "a measured one from the Crystallography Open Database"}, "ground_state": {"method": "r²SCAN+rVV10", "program": "dft", "energy_above_hull_meV_per_atom": 0, "magnetic_order": "none"}, "notes_on_the_results": {"notes": ["The parameters are for atoms at rest. Velocities are for the γ ray of 77.3 keV. The splitting has the sign of eQVzz, for the ground level's tabulated quadrupole moment Q of +547 mb (Stone, IAEA, INDC(NDS)-0833, 2021).", "At Au the isomer shift comes out as +1.86 mm/s.", "By Löwdin's projections in the DFT code, Au's d orbitals hold 9.59 electrons, and dxy + dx²−y² − (dxz + dyz)/2 − dz² is −0.29, with z along the axis of Vzz. These counts move charge from anions to cations, so they compare only between sites with like neighbours, and to about 0.03 electron. A positive imbalance makes Vzz more positive, but uneven p orbitals, which aren't counted, often outweigh it.", "The isomer shift is against a source in Pt, from the density at the nucleus by a straight line that is fitted to the measured shifts of 12 sites. It misses those by nearly a fifth of their range, so the shift isn't given as a value.", "The remaining notes are on the crystal's structure and ground state.", "Learned potentials relaxed some other structures of this formula and put them higher, and DFT didn't calculate them, so one may still be lower."]}, "run_times": {"this_property": ["r²SCAN+rVV10 single point with electric field gradients (8 atoms, 1,920 k-points): 1.9 min on 4 vCPUs (Intel Xeon).", "r²SCAN+rVV10 single point with electric field gradients on a coarser k-mesh as a check (8 atoms, 864 k-points): 88 s on 4 vCPUs (Intel Xeon).", "r²SCAN+rVV10 single point (8 atoms, 432 k-points): 12 s on 16 vCPUs (AMD EPYC).", "Together these used 16 vCPU-minutes."]}}